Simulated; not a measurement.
{"formula": "KSbSeS", "space_group": "C2", "property": "Mössbauer parameters", "of": {"nucleus": "121Sb"}, "method": {"name": "r²SCAN+rVV10", "program": "dft", "known_error": "In our tests its isomer shifts missed 16 measured ones by 0.5 mm/s on average, and its quadrupole couplings missed 83 measured ones of various elements, three of them Sb's, by 10% in the median."}, "notes": ["The parameters are for atoms at rest. Velocities are for the γ ray of 37.13 keV. The coupling is eQVzz, for the ground level's tabulated quadrupole moment Q of −543 mb (Stone, IAEA, INDC(NDS)-0833, 2021). A site's number counts its element's sites in the structure's order.", "The isomer shift is against InSb, from the density at the nucleus by a straight line that is fitted to the measured shifts of 16 sites. In our tests that line put InSb itself at +0.47 mm/s, and not at zero. How well it ranks similar crystals hasn't been tested.", "Spin–orbit coupling is left out, which can move the gradients at and beside Sb. In our tests it moved some heavy elements' by next to nothing, and Bi's in Bi₂Se₃ by over half.", "Where the asymmetry is near 1, the signs and Vzz's axis say little.", "The remaining notes are on the crystal's structure and ground state.", "The gap in r²SCAN+rVV10 is typically 20 to 30% too narrow, by our tests."], "structure": {"cell": {"a": 8.91, "b": 9.153, "c": 7.033, "beta": 121.6}, "sites": [["K", "2a", 0, 0, 0], ["K", "2b", 0, 0.2868, 0.5], ["Sb", "2a", 0, 0.5503, 0], ["Sb", "2b", 0, 0.7369, 0.5], ["Se", "4c", 0.217, 0.5617, 0.4787], ["S", "4c", 0.198, 0.7175, 0.9645]], "relaxed_in": "r²SCAN+rVV10", "starting_structure": "a calculated one from the Open Quantum Materials Database"}, "values": {"sites": {"Sb1": {"isomer_shift_mm_per_s": -4.19, "quadrupole_coupling_mm_per_s": 10.34, "Vzz_1e21_V_per_m2": -23.6, "asymmetry": 0.61, "Vzz_axis": "along b"}, "Sb2": {"isomer_shift_mm_per_s": -4.49, "quadrupole_coupling_mm_per_s": 9.98, "Vzz_1e21_V_per_m2": -22.8, "asymmetry": 0.9, "Vzz_axis": "along b"}}, "mean_isomer_shift_mm_per_s": -4.34}, "ground_state": {"method": "r²SCAN+rVV10", "program": "dft", "energy_above_hull_meV_per_atom": 10, "magnetic_order": "none"}, "notes_on_the_results": {"notes": ["By Löwdin's projections, Sb1's valence shell holds 1.79 s and 2.52 p electrons, of which the p orbital along the axis of Vzz holds 0.99 electrons, and the two across it 0.76 each on average; Sb2's valence shell holds 1.81 s and 2.54 p electrons, of which the p orbital along the axis of Vzz holds 1.00 electrons, and the two across it 0.77 each on average. These counts move charge from anions to cations, so they compare only between sites with like neighbours, and to about 0.03 electron. In our tests such counts followed large changes of a gradient, but not always those of about 10%. In a few test crystals an s electron was worth about −19 mm/s of shift, and a p electron +1."]}, "run_times": {"this_property": ["r²SCAN+rVV10 single point with electric field gradients (8 atoms, 168 k-points): 41 s on 4 vCPUs (Intel Xeon).", "r²SCAN+rVV10 single point (8 atoms, 168 k-points): 57 s on 4 vCPUs (Intel Xeon).", "Together these used 6.5 vCPU-minutes."]}}